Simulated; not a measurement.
{"formula": "MnCu4Zn", "space_group": "C2/m", "property": "electric field gradients and quadrupole couplings", "method": {"name": "r²SCAN", "program": "dft", "known_error": "In our tests on 74 crystals, none a known magnet or with a U, 83 quadrupole couplings lay typically 10% from the measured ones, but small ones can be far off, and in four salts with nearly degenerate d orbitals Fe's Mössbauer splittings were mostly 1.6 to 3 times too large."}, "notes": ["The gradients are for atoms at rest. Vzz is the tensor's principal value of largest size. A coupling is the size of eQVzz/h, for the isotope's tabulated quadrupole moment Q (Stone, IAEA, INDC(NDS)-0833, 2021). A site's number counts its element's sites in the structure's order.", "The gradients are those of the magnetic state, whose order, uneven filling of the orbitals or slight distortion can give a site a gradient or an asymmetry that the structure's symmetry forbids. Where it makes a site's atoms differ, the largest is given. An NQR line leaves out the hyperfine field of that order, which would split it.", "The remaining notes are on the crystal's structure and ground state.", "r²SCAN can give a metal moments that are too large, or that the real one lacks, and can choose the wrong order."], "caution": "Some of these results are doubtful; see the notes after them.", "values": {"sites": {"Mn": {"Vzz_1e21_V_per_m2": 1.94, "asymmetry": 0.4, "isotope": "55Mn", "quadrupole_coupling_size_MHz": 15.5, "highest_NQR_line_MHz": 4.51}, "Cu1": {"Vzz_1e21_V_per_m2": 1.25, "asymmetry": 0.11, "Vzz_axis": "at 31° to its shortest bond (to Cu)", "isotope": "63Cu", "quadrupole_coupling_size_MHz": 6.64, "highest_NQR_line_MHz": 3.33}, "Cu2": {"Vzz_1e21_V_per_m2": -1.06, "asymmetry": 0.53, "Vzz_axis": "at 42° to its shortest bond (to Cu)", "isotope": "63Cu", "quadrupole_coupling_size_MHz": 5.61, "highest_NQR_line_MHz": 2.93}, "Zn": {"Vzz_1e21_V_per_m2": -0.9, "asymmetry": 0.47, "isotope": "67Zn", "quadrupole_coupling_size_MHz": 2.65, "highest_NQR_line_MHz": 0.764}}}, "structure": {"cell": {"a": 4.427, "b": 7.879, "c": 4.396, "beta": 105.71}, "sites": [["Mn", "2a", 0, 0, 0], ["Cu", "4g", 0, 0.3322, 0], ["Cu", "4h", 0, 0.1704, 0.5], ["Zn", "2d", 0, 0.5, 0.5]], "relaxed_in": "r²SCAN", "starting_structure": "a calculated one from the Alexandria database"}, "ground_state": {"method": "r²SCAN", "program": "dft", "energy_above_hull_meV_per_atom": 33, "magnetic_order": "antiferromagnetic"}, "notes_on_the_results": {"notes": ["At Cu1, a coarser mesh of k-points changes the gradient by 6%.", "At Cu2, a coarser mesh of k-points changes the gradient by 6%.", "By Löwdin's projections, Cu1's d orbitals hold 9.78 electrons, and dxy + dx²−y² − (dxz + dyz)/2 − dz² is −0.01, with z along the axis of Vzz; Cu2's d orbitals hold 9.79 electrons, and dxy + dx²−y² − (dxz + dyz)/2 − dz² is −0.02, with z along the axis of Vzz. These counts move charge from anions to cations, so they compare only between sites with like neighbours, and to about 0.03 electron. A positive imbalance makes Vzz more positive, but uneven p orbitals, which aren't counted, often outweigh it.", "At Mn and Zn, a coarser mesh of k-points may change the gradient by up to a quarter, or by 0.04 × 10²¹ V/m² where it is small."]}, "run_times": {"this_property": ["r²SCAN single point with electric field gradients, 2 runs (12 atoms, spin-polarised): 41 s (675 k-points) and 52 s (1,440 k-points) on 16 vCPUs (AMD EPYC).", "r²SCAN single point (12 atoms, 675 k-points, spin-polarised): 48 s on 16 vCPUs (AMD EPYC).", "Together these used 38 vCPU-minutes."]}}